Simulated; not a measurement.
{"formula": "LaPdGaN", "space_group": "P4/nmm", "property": "electric field gradients and quadrupole couplings", "method": {"name": "r²SCAN", "program": "dft", "known_error": "In our tests on 74 crystals, 83 quadrupole couplings of various elements lay typically 10% from the measured ones, and within 25% four times in five, though small ones can be far off."}, "notes": ["The gradients are for atoms at rest. Vzz is the tensor's principal value of largest size. A coupling is the size of eQVzz/h, for the isotope's tabulated quadrupole moment Q (Stone, IAEA, INDC(NDS)-0833, 2021)."], "caution": "Some of these results are doubtful; see the notes after them.", "structure": {"origin_choice": 2, "cell": {"a": 3.931, "c": 9.102}, "sites": [["La", "2c", 0.25, 0.25, 0.3588], ["Pd", "2a", 0.75, 0.25, 0], ["Ga", "2c", 0.25, 0.25, 0.8321], ["N", "2c", 0.25, 0.25, 0.6178]], "relaxed_in": "r²SCAN", "starting_structure": "a calculated one from the Alexandria database"}, "values": {"sites": {"La": {"Vzz_1e21_V_per_m2": -5.67, "asymmetry": 0.0, "isotope": "139La", "quadrupole_coupling_size_MHz": 28.2, "highest_NQR_line_MHz": 6.05}, "Pd": {"Vzz_1e21_V_per_m2": null}, "Ga": {"Vzz_1e21_V_per_m2": -8.29, "asymmetry": 0.0, "Vzz_axis": "along c (towards a neighbouring N)", "isotope": "69Ga", "quadrupole_coupling_size_MHz": 34.3, "highest_NQR_line_MHz": 17.1}, "N": {"Vzz_1e21_V_per_m2": 0.12, "asymmetry": 0.0, "isotope": "14N", "quadrupole_coupling_size_MHz": 0.059, "highest_NQR_line_MHz": 0.044}}}, "ground_state": {"method": "r²SCAN", "program": "dft", "energy_above_hull_meV_per_atom": 25, "magnetic_order": "none"}, "notes_on_the_results": {"notes": ["In 10²¹ V/m², Vzz comes out as +2.64 (asymmetry 0.00) at Pd. That isn't given as a value, since it's what is left of large parts that cancel, on which our codes have disagreed.", "By Löwdin's projections, Ga's p orbital along the axis of Vzz holds 0.69 electrons, and the two across it 0.71 each on average. These counts move charge from anions to cations, so they compare only between sites with like neighbours, and to about 0.03 electron. In our tests an imbalance of under 0.2 electron followed the gradient poorly.", "At La and N, a coarser mesh of k-points may change the gradient by up to a quarter, or by 0.04 × 10²¹ V/m² where it is small."]}, "run_times": {"this_property": ["r²SCAN single point with electric field gradients (8 atoms, 2,700 k-points): 13 s on 16 vCPUs (AMD EPYC).", "r²SCAN single point with electric field gradients (8 atoms, 1,280 k-points): 25 s on 4 vCPUs (AMD EPYC).", "r²SCAN single point (8 atoms, 648 k-points): 20 s on 4 vCPUs (AMD EPYC).", "Together these used 6.5 vCPU-minutes."]}}